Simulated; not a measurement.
{"material": "amorphous Ta₂₆Si₁₁Nb₁₀Te₅₃ oxide", "family": "optical oxide films and glasses", "design": {"base": "Te", "second": "Si", "second_percent": 11, "third": "Nb", "third_percent": 10, "fourth": "Ta", "fourth_percent": 26}, "nominal_atomic_percent": {"Nb": 3.14, "O": 68.55, "Si": 3.46, "Ta": 8.18, "Te": 16.67}, "method": "One cell of this glass, which learned potentials quenched from the melt and DFT then relaxed. One cell's values scatter about the glass's. Springs kept the hot anions from pairing. So fast a quench leaves more disorder than a real glass has, and the composition may really crystallise or unmix. VASP then calculated the cells in r²SCAN+rVV10 at one k-point, without spin. A cell counts as relaxed if no force is over 0.15 eV/Å. A learned potential proposes how the ions follow a strain or a field, and directions in which it slides are pinned. That can leave one cell's modulus a fifth too high. The moduli are Voigt's averages, an upper bound. Neighbours are counted within 1.32 times the cation's usual distance to its three nearest anions, and their means are over the cations. The mean bond length averages each kind of bond's median. The formation energy is from the elements' crystals and molecules, whose runs had their own cutoff and k-meshes, with no correction. The electrons' responses are plain r²SCAN's. The spectrum is of independent electrons on a finer mesh, with the empty bands raised by HSE06's shift. Tauc's line is fitted where α is 30,000 to 200,000 per cm, and no gap is given where it ends well below the cells' lowest transitions. The index is at 633 nm, from ε∞ in a finite field, with that spectrum's dispersion.", "check_against_measurements": {"summary": "Against measurements on dense films and bulk glasses of oxides and oxynitrides, this method's mean error, and its root-mean-square error in a change, were: density 1% low and 5% (45 cases); Young's modulus 18% low and 21% (29 cases); index 1% high and 3% (34 cases); dielectric constant κ 3% low and 37% (76 cases); Tauc gap 13% low and 23% (31 cases, and 1 with no value). Over amorphous materials of all sorts, they were 1% high and 2% for 50 bond lengths, and 1% high and 13% for 53 coordination numbers. No formation energy or thermal conductivity was compared.", "properties": {"density": {"bar": "met", "least_change_taken_as_resolved": "12%"}, "Young's modulus": {"bar": "missed, with an error in a change of 21% (23% among films), against a bar of 11% and 64% for predicting no change", "least_change_taken_as_resolved": "26%"}, "refractive index": {"bar": "missed, with an error in a change of 4.1% among films, against a bar of 3.5% and 19% for predicting no change", "least_change_taken_as_resolved": "7%"}, "dielectric constant κ": {"bar": "missed, with an error in a change of 37% (45% among films), against a bar of 15% and 90% for predicting no change", "least_change_taken_as_resolved": "57%"}, "Tauc gap": {"bar": "missed, with an error in a change of 23%, against a bar of 9% and 39% for predicting no change", "least_change_taken_as_resolved": "26%"}, "mean bond length": {"bar": "missed, with an error in a change of 2.7% among films, against a bar of 2% and 22% for predicting no change", "least_change_taken_as_resolved": "4%"}, "mean coordination number": {"bar": "missed, with an error in a change of 13% (15% among films), against a bar of 10% and 69% for predicting no change", "least_change_taken_as_resolved": "17%"}}}, "atoms_in_the_cell": {"Nb": 3, "O": 68, "Si": 3, "Ta": 9, "Te": 16}, "density_g_per_cm3": 5.582, "youngs_modulus_gpa": 59.248, "mean_coordination": 4.516, "mean_bond_length_angstrom": 1.92, "formation_energy_ev_per_atom": -2.056, "static_dielectric_constant": 15.781, "refractive_index": 2.045, "tauc_gap_ev": 3.801, "bulk_modulus_gpa": 42.262, "shear_modulus_gpa": 23.393, "electronic_dielectric_constant": 3.982, "hse06_gap_between_levels_at_gamma_ev": 4.082, "failures": [], "structure_from_the_learned_potential": {"cubic_cell_side_angstrom": 11.403, "positions_angstrom": {"Nb": [[9.878, 11.378, 10.886], [1.941, 7.792, 0.192], [0.031, 5.695, 1.784]], "O": [[3.877, 7.292, 0.52], [1.722, 1.315, 1.055], [1.847, 2.798, 9.721], [10.298, 6.511, 0.224], [2.875, 9.509, 0.571], [8.557, 0.73, 7.349], [10.574, 4.138, 1.748], [6.192, 4.524, 1.079], [9.131, 2.806, 5.849], [0.973, 10.051, 7.29], [4.807, 9.676, 4.968], [4.174, 7.665, 6.74], [6.617, 10.299, 6.987], [3.594, 0.948, 3.932], [0.487, 8.26, 1.318], [5.551, 5.416, 7.783], [5.996, 1.767, 2.961], [8.214, 0.22, 10.551], [8.834, 2.9, 8.653], [10.656, 8.542, 8.496], [5.776, 9.162, 11.318], [0.742, 3.129, 5.323], [6.143, 8.588, 2.502], [0.091, 10.309, 3.581], [9.276, 9.408, 2.661], [6.025, 2.53, 7.438], [10.263, 6.838, 2.877], [1.408, 5.189, 2.933], [3.112, 2.581, 6.664], [9.464, 6.795, 6.826], [6.548, 3.712, 9.834], [1.596, 0.4, 5.391], [8.529, 5.757, 9.664], [10.816, 1.741, 10.853], [10.599, 11.092, 9.094], [0.693, 6.683, 7.404], [10.362, 1.502, 3.72], [1.412, 8.14, 9.893], [2.506, 10.587, 9.23], [10.826, 4.158, 10.381], [11.27, 5.612, 5.111], [8.002, 7.546, 0.98], [2.098, 8.832, 5.114], [4.257, 1.214, 9.877], [10.579, 0.006, 1.501], [6.089, 6.376, 10.912], [3.159, 3.49, 3.862], [10.315, 11.033, 5.595], [4.081, 3.368, 0.05], [9.66, 9.394, 11.237], [8.045, 10.838, 4.809], [7.435, 2.245, 0.724], [1.46, 5.932, 0.43], [4.105, 11.334, 7.138], [8.616, 5.21, 4.601], [8.222, 0.458, 2.453], [8.117, 7.832, 4.39], [10.881, 8.423, 5.7], [3.075, 6.128, 4.572], [5.753, 8.098, 8.901], [5.553, 6.974, 4.639], [4.681, 11.02, 1.851], [8.202, 3.055, 3.149], [0.635, 10.548, 11.022], [10.942, 4.185, 7.568], [3.622, 5.277, 10.046], [3.929, 5.273, 2.129], [3.632, 8.357, 2.936]], "Si": [[7.496, 1.862, 2.309], [10.826, 7.666, 7.163], [2.958, 5.019, 3.389]], "Ta": [[0.742, 10.148, 5.377], [2.372, 2.156, 5.14], [0.658, 9.847, 9.1], [9.646, 11.114, 3.552], [9.638, 6.67, 4.87], [4.554, 5.421, 0.291], [9.711, 8.261, 1.284], [3.717, 7.948, 4.81], [4.579, 9.155, 1.462]], "Te": [[4.311, 10.952, 9.033], [10.377, 5.868, 9.759], [0.943, 4.903, 6.524], [1.073, 10.949, 1.43], [5.479, 11.213, 5.754], [7.007, 7.958, 10.507], [6.819, 7.003, 3.255], [5.927, 7.174, 7.234], [3.769, 3.247, 9.579], [10.024, 2.143, 7.441], [0.751, 2.933, 11.336], [7.645, 4.016, 11.386], [7.11, 3.898, 7.873], [8.643, 10.419, 6.595], [4.255, 1.458, 2.261], [9.863, 3.316, 4.096]]}}, "structure_relaxed_by_dft": {"cubic_cell_side_angstrom": 11.507, "positions_angstrom": {"Nb": [[9.972, 11.453, 10.982], [1.943, 7.853, 0.155], [0.072, 5.789, 1.797]], "O": [[3.893, 7.331, 0.591], [1.745, 1.309, 0.961], [1.771, 2.992, 9.751], [10.388, 6.571, 0.213], [2.897, 9.543, 0.547], [8.679, 0.687, 7.348], [10.79, 4.191, 1.809], [6.072, 4.397, 1.113], [9.224, 2.77, 5.88], [0.9, 10.247, 7.334], [4.822, 9.857, 5.063], [4.275, 7.758, 6.857], [6.747, 10.362, 6.973], [3.706, 1.107, 3.93], [0.502, 8.289, 1.291], [5.58, 5.439, 7.885], [6.108, 1.69, 2.81], [8.296, 0.219, 10.739], [8.89, 2.844, 8.695], [10.792, 8.587, 8.513], [5.794, 9.175, 11.46], [0.677, 3.072, 5.451], [6.187, 8.654, 2.511], [0.153, 10.436, 3.586], [9.457, 9.513, 2.654], [6.09, 2.522, 7.627], [10.368, 6.916, 2.879], [1.435, 5.491, 3.014], [3.129, 2.559, 6.716], [9.541, 6.906, 6.795], [6.671, 3.746, 9.995], [1.691, 0.374, 5.355], [8.635, 5.827, 9.714], [10.949, 1.713, 10.827], [10.637, 11.117, 9.184], [0.642, 6.674, 7.429], [10.52, 1.524, 3.697], [1.418, 8.222, 9.957], [2.505, 10.66, 9.257], [10.801, 4.174, 10.528], [11.334, 5.609, 5.15], [8.086, 7.611, 1.057], [2.18, 8.941, 5.242], [4.089, 1.288, 9.95], [10.738, 0.022, 1.464], [6.184, 6.355, 11.195], [3.006, 3.643, 4.006], [10.441, 11.132, 5.577], [3.948, 3.422, 0.04], [9.761, 9.456, 11.335], [8.184, 10.961, 4.781], [7.734, 2.406, 0.734], [1.478, 5.966, 0.403], [4.219, 11.428, 7.286], [8.688, 5.261, 4.587], [8.393, 0.466, 2.398], [8.227, 7.913, 4.35], [11.055, 8.507, 5.718], [3.19, 6.26, 4.669], [5.758, 8.032, 9.099], [5.666, 7.181, 4.72], [4.646, 11.073, 1.879], [8.276, 2.999, 3.269], [0.65, 10.61, 11.08], [10.955, 4.208, 7.623], [3.664, 5.376, 10.167], [3.915, 5.297, 2.205], [3.678, 8.458, 3.027]], "Si": [[7.649, 1.869, 2.278], [10.93, 7.721, 7.159], [2.951, 5.162, 3.499]], "Ta": [[0.785, 10.238, 5.397], [2.372, 2.184, 5.186], [0.636, 9.918, 9.141], [9.796, 11.22, 3.534], [9.726, 6.703, 4.852], [4.51, 5.439, 0.368], [9.814, 8.319, 1.283], [3.817, 8.075, 4.927], [4.574, 9.185, 1.51]], "Te": [[4.285, 11.114, 9.195], [10.47, 5.901, 9.872], [0.866, 4.888, 6.583], [1.116, 11.07, 1.358], [5.545, 11.342, 5.885], [7.015, 7.971, 10.679], [6.876, 7.105, 3.297], [5.985, 7.19, 7.397], [3.689, 3.361, 9.664], [10.102, 2.138, 7.484], [0.68, 2.961, 11.382], [7.627, 4.205, 0.08], [7.182, 3.885, 8.037], [8.77, 10.505, 6.552], [4.336, 1.424, 2.216], [9.962, 3.285, 4.144]]}}, "run_times": ["melt and quench on the learned potential PET-MAD-S 1.6 (with VASP's single points, to correct its pressure), 6 runs (98 to 102 atoms): 7,833 to 10,897 s each on 4 vCPUs (AMD EPYC).", "r²SCAN+rVV10 relaxation in VASP, 6 runs (98 to 102 atoms): 299 to 1,505 s each on 16 vCPUs (AMD EPYC, Intel Xeon).", "r²SCAN response to a field in VASP, 4 runs (98 to 102 atoms): 2,024 to 2,932 s each on 16 vCPUs (AMD EPYC).", "r²SCAN+rVV10 force constants in VASP, 4 runs (98 to 102 atoms): 632 to 853 s each on 16 vCPUs (AMD EPYC).", "r²SCAN+rVV10 elastic constants in VASP, 6 runs (98 to 102 atoms): 853 to 1,221 s each on 16 vCPUs (AMD EPYC, Intel Xeon).", "HSE06 levels in VASP, 4 runs (98 to 102 atoms): 233 to 356 s each on 16 vCPUs (AMD EPYC).", "r²SCAN optical spectrum in VASP, 4 runs (98 to 102 atoms): 849 to 983 s each on 16 vCPUs (AMD EPYC)."]}